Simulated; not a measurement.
{"formula": "BaCu2GeS4", "space_group": "P3_121", "property": "band gap", "method": {"name": "HSE06, without phonons or spin–orbit coupling, but for the values that name the coupling", "program": "dft", "known_error": "In our tests on 80 compounds of Cu or Ag, HSE06 missed the measured gap by 0.35 eV on average, and was usually too narrow."}, "notes": ["The remaining notes are on the crystal's structure and ground state.", "A measured crystal that otherwise matches it is reported with a distortion to a lower symmetry, which the calculated one lacks."], "values": {"band_gap_eV": 2.39, "gap_type": "direct", "valence_top_at": "Γ", "conduction_bottom_at": "Γ", "least_direct_gap_eV": 2.39, "band_gap_with_spin_orbit_eV": 2.36}, "measured": ["Measured: band gap 2.47 eV (powder)."], "structure": {"cell": {"a": 6.229, "c": 15.446}, "sites": [["Ba", "3a", 0.4318, 0, "1/3"], ["Cu", "6c", 0.0684, 0.4218, 0.4221], ["Ge", "3b", 0.2886, 0, "5/6"], ["S", "6c", 0.0461, 0.5306, 0.0528], ["S", "6c", 0.0944, 0.7632, 0.498]], "relaxed_in": "r²SCAN", "starting_structure": "a measured one from the Crystallography Open Database"}, "ground_state": {"method": "r²SCAN", "program": "dft", "energy_above_hull_meV_per_atom": 0, "band_gap_eV": 1.46, "magnetic_order": "none"}, "notes_on_the_results": {"notes": ["The gap with spin–orbit coupling is HSE06's, less the 0.03 eV that the coupling takes from the gap in r²SCAN on this structure.", "The remaining notes are on the crystal's structure and ground state.", "The crystal's relaxation began in space group P3_1 with 24 atoms in the primitive cell, and ended within 0.03 Å of the higher symmetry of space group P3_121."]}, "run_times": {"this_property": ["HSE06 single point with band energies (24 atoms, 36 k-points, bands at 1 k-point): 1.9 min on 16 vCPUs (AMD EPYC).", "r²SCAN+SOC single point with band energies (24 atoms, 36 k-points, with a search for the band edges over many further k-points): 1.9 min on 16 vCPUs (AMD EPYC).", "Together these used 61 vCPU-minutes.", "Of these, the runs added for a study of the band edges with spin–orbit coupling (methods run: r²SCAN+SOC) used 30 vCPU-minutes.", "A calculation may also rest on runs that weren't added for it."]}}